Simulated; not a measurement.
{"formula": "CuGeO3", "space_group": "Pmma", "property": "the electronic permittivity and Born charges in a chosen functional, on the same structure", "method": {"name": "the electrons' response, starting from the crystal as relaxed in r²SCAN+rVV10", "program": "our DFT code", "settings": {"functional": "hse06"}, "run_in": "HSE06", "by_quantity": ["birefringence: HSE06, on the structure from r²SCAN+rVV10, of the electrons alone, at long wavelengths; in size", "electronic permittivity: HSE06, on the structure from r²SCAN+rVV10", "refractive index: HSE06, on the structure from r²SCAN+rVV10, of the electrons alone, at long wavelengths"], "in_general": "Perturbation theory in the chosen functional, with no U, gives the electrons' response to a uniform field, with local fields and exchange and correlation. The structure and magnetic order stay the ground state's, so a difference between functionals is the electrons' alone. Against about 20 crystals' measurements, the mean permittivity in PBEsol was typically 10% high, in r²SCAN 4% high and in HSE06 2% off, more at narrow gaps. Our DFT code, or in a repeat VASP, gives the permittivity and the Born charges, and our own scripts impose the crystal's symmetry and the charges' sum rule, and take square roots for the indices."}, "caution": "Some of these results are doubtful; see the notes after them.", "structure": {"cell": {"a": 8.23, "b": 2.947, "c": 4.819}, "sites": [["Cu", "2a", 0, 0, 0], ["Ge", "2f", 0.25, 0.5, 0.4337], ["O", "2e", 0.25, 0, 0.6403], ["O", "4j", 0.0776, 0.5, 0.2222]], "relaxed_in": "r²SCAN+rVV10", "starting_structure": "a measured one from the Crystallography Open Database"}, "values": {"electronic_permittivity_in_HSE06": 3.5, "refractive_index_in_HSE06": 1.87, "birefringence_in_HSE06": 0.149}, "notes_on_the_results": {"notes": ["Our DFT code calculated the response to a field by perturbation theory in HSE06, on the structure from r²SCAN+rVV10, in its magnetic order. The field's k-mesh was a little too coarse. So the response is corrected by half of the change that PBEsol+U shows from that mesh to a converged one, since HSE06's electronic permittivity changed by about that share in our tests. Uncorrected, its mean is 3.49.", "Electronic permittivity ε∞, with the ions held: 3.31 along a, 3.87 along b and 3.32 along c, with a mean of 3.50. Well below the gap and above the vibrations, the mean gives a refractive index of 1.870, and the birefringence is 0.149.", "Born charges in e, as means over directions: Cu +1.97 (principal values +1.39, +2.06 and +2.46), Ge +3.37 (principal values +2.88, +3.61 and +3.62), O1 −1.87 (principal values −2.54, −1.66 and −1.42), O2 −1.74 (principal values −2.28, −1.77 and −1.15)."], "on_the_method": {"caveats": ["Our DFT code calculated the response to a field by perturbation theory in HSE06, on the structure from r²SCAN+rVV10, in its magnetic order. The field's k-mesh was a little too coarse. So the response is corrected by half of the change that PBEsol+U shows from that mesh to a converged one, since HSE06's electronic permittivity changed by about that share in our tests."]}}, "run_times": {"this_calculation": ["Our DFT code, HSE06 single point (20 atoms, 24 k-points, spin-polarised): 2.6 min on 16 vCPUs (Intel Xeon).", "Our DFT code, HSE06 DFPT permittivity and Born charges with their ground state (20 atoms, 24 k-points, spin-polarised): 20 min on 32 vCPUs (AMD EPYC).", "Our DFT code, PBEsol+U single point, 4 runs (20 atoms, spin-polarised): from 9 s (24 k-points, light settings) to 66 s (180 k-points) on 4 vCPUs, summing to 2.1 min.", "Our DFT code, PBEsol+U search for the lowest filling of the orbitals, 2 runs (20 atoms, 12 k-points, spin-polarised, light settings): 5 to 7 s each on 4 vCPUs.", "Our DFT code, PBEsol+U single point with band energies, 3 runs (20 atoms, 180 k-points, spin-polarised): from 10 s (bands at 8 k-points) to 15 s (bands at 37 k-points) on 16 vCPUs (AMD EPYC), summing to 40 s.", "Our DFT code, PBEsol+U DFPT permittivity and Born charges with their ground state, 2 runs (20 atoms, spin-polarised): 1.8 min (24 k-points) and 2.4 min (72 k-points, 288-point k-mesh for the field's response in a reduced basis) on 16 vCPUs.", "Together these used 13 vCPU-hours."]}}